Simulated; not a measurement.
{"formula": "BiCuO2", "space_group": "Immm", "property": "dielectric response", "method": {"name": "r²SCAN perturbation theory, at 0 K", "program": "dft", "known_error": "In our tests of r²SCAN on salts of Pb or Bi, without spin–orbit coupling, the static permittivity was typically 17% from the measured one and up to 68% (12 crystals), and no electronic permittivity under 10 was compared with a measurement."}, "notes": ["Our six compounds of Cu had electronic permittivities 15 to 38% too high.", "The indices and the reflectance, at normal incidence, hold well below the gap and above the vibrations, and the polarisability is by Clausius and Mossotti's relation. A single permittivity is a mean over directions, and the single index and the reflectance follow from the mean electronic permittivity. The principal indices are listed lowest first, and the birefringence is their spread.", "Tensors have x along a and y in the plane of a and b, and a Born tensor is that of the atom at its site's listed position, with a row for each direction of the field.", "The listed frequencies are harmonic, at Γ and transverse, with each degenerate set given once. Stability away from Γ wasn't calculated.", "The remaining notes are on the crystal's structure and ground state.", "r²SCAN binds monovalent Cu in oxides too weakly against divalent Cu and the metal, by about 0.1 eV for each Cu atom in our test against measurement. So it makes Cu₂O unstable against CuO and Cu, though the real one is stable.", "r²SCAN puts Cu's and Ag's filled d levels too high, so such a compound's gap is typically 0.8 to 1.5 eV too narrow, and can close."], "caution": "Some of these results are doubtful; see the notes after them.", "structure": {"cell": {"a": 3.999, "b": 5.915, "c": 11.15}, "sites": [["Bi", "4i", 0, 0, 0.3053], ["Cu", "4g", 0, 0.2204, 0], ["O", "8l", 0, 0.2518, 0.162]], "relaxed_in": "r²SCAN", "starting_structure": "a calculated one from the Alexandria database"}, "values": {"static_permittivity": 23.7, "electronic_permittivity": 6.5, "ionic_permittivity": 17.2, "refractive_index": 2.55, "principal_refractive_indices": [2.425, 2.448, 2.762], "birefringence": 0.337, "reflectance_below_the_gap": 0.191, "electronic_polarisability_Å3_per_formula_unit": 10.2, "static_permittivity_tensor": [[37.4, 0, 0], [0, 26.0, 0], [0, 0, 7.83]], "electronic_permittivity_tensor": [[5.88, 0, 0], [0, 7.63, 0], [0, 0, 5.99]], "born_charges_e": [{"site": "Bi", "mean": 4.25, "tensor": [[4.74, 0, 0], [0, 5.2, 0], [0, 0, 2.82]]}, {"site": "Cu", "mean": 0.5, "tensor": [[-0.31, 0, 0], [0, 0.39, 0], [0, 0, 1.42]]}, {"site": "O", "mean": -2.38, "tensor": [[-2.22, 0, 0], [0, -2.79, 0.6], [0, 0.39, -2.12]]}], "infrared_active_frequencies_cm-1": [85, 98, 206, 219, 270, 453, 544, 635], "permittivity_that_each_adds": [7.52, 2.86, 2.97, 0.24, 3.16, 0.0, 0.1, 0.37], "other_optical_frequencies_cm-1": [17, 109, 112, 117, 142, 143, 172, 195, 296, 334, 414, 615, 652], "highest_polar_longitudinal_frequency_cm-1": 692}, "ground_state": {"method": "r²SCAN", "program": "dft", "energy_above_hull_meV_per_atom": 95, "magnetic_order": "none"}, "notes_on_the_results": {"notes": ["The k-mesh may be coarse for the vibrations. It wasn't refined further, since a small error in their forces would change the static permittivity by under 4%.", "The least direct gap is only 0.91 eV in r²SCAN, whose gaps are usually too narrow, and spin–orbit coupling is left out, so the electronic permittivity and the figures that follow from it may be far off.", "Of the 17.2 that the ions add to the mean permittivity, 7.52 comes from the vibration at 85 cm⁻¹ (kinetic energy 59% Cu, 30% Bi and 11% O), 3.16 from that at 270 cm⁻¹ (86% O and 11% Cu) and 2.97 from that at 206 cm⁻¹ (79% O and 20% Cu). The polar vibrations' mean frequency, weighted by what each adds and taken over inverse squares, is 108 cm⁻¹.", "The lowest optical vibration's kinetic energy is 91% Bi, and the highest one's 80% O and 20% Cu.", "The lowest frequency is too near zero to tell whether the crystal would distort, since for such a vibration a real one under 20 cm⁻¹ can't be told from an imaginary one.", "The structure's symmetry forbids piezoelectricity.", "The remaining notes are on the crystal's structure and ground state.", "Another structure of this formula, one from the Materials Project in space group P2_1/m, lies 46 meV per atom below the crystal."]}, "run_times": {"this_property": ["r²SCAN DFPT Γ-point phonons, permittivity and Born charges with their ground state (8 atoms, 192 k-points, further k-points of its own for the field's response): 63 s on 16 vCPUs (Intel Xeon)."]}}